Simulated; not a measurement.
{"formula": "V3Te4", "space_group": "C2/m", "property": "surface energy and work function", "of": {"face": "(0 0 1)", "terminations": ["half a plane of V, with Te at 1.01 Å beneath it as cut", "half a plane of V, with Te at 1.60 Å beneath it as cut"]}, "method": {"name": "r²SCAN on a slab", "program": "dft", "known_error": "In our r²SCAN tests on four faces of Fe and Ni, work functions were 0.25 to 1.0 eV too low, and Fe's mean surface energy matched measurement; other magnets' are untested."}, "notes": ["The slab was started in the crystal's magnetic order, and no other was tried at the face.", "The surface stress is rough: in our test on one face of a metal, it went from 0.8 to 1.9 N/m with the mesh and the thickness.", "The moments are sizes, for each element's outermost atoms, however deep those lie. Each is within a sphere whose radius is about 0.4 of its atom's shortest bond, so a change in that bond at the face changes the value by that alone.", "The cut leaves half of one plane on each side, and a face that ends in a whole plane can have very different values.", "The cut breaks 14.3 V–Te (2.74 to 2.86 Å) and 1.8 V–V (3.20 Å) bonds per nm², for the two new faces together.", "The slab's two sides differ, so its energy and stress are their means, and any pair of numbers is in the order of the terminations.", "The slab is bare and stoichiometric. A learned potential (PET-OMat) chose its cut and starting positions, from which r²SCAN relaxed it, with its middle held. A reconstruction may have been missed, and no other thickness was tried.", "The values leave out spin–orbit coupling.", "The remaining notes are on the crystal's structure and ground state.", "r²SCAN can give a metal moments that are too large, or that the real one lacks, and can choose the wrong order.", "r²SCAN's large moments on V made several metals' volumes over 5% too large in our tests."], "caution": "Some of these results are doubtful; see the notes after them.", "values": {"mean_surface_energy_J_per_m2": 0.77, "work_function_eV": [4.96, 3.78], "mean_tensile_surface_stress_averaged_over_directions_N_per_m": -0.3, "outer_atoms_move_out_from_slab_middle_A": [{"V": -2.08}, {"V": -0.35}], "moment_within_spheres_of_topmost_atoms_μB": [{"V": 0.84}, {"V": 2.6}], "their_moment_within_spheres_in_the_crystal_μB": [{"V": 2.25}, {"V": 2.25}]}, "structure": {"cell": {"a": 14.044, "b": 3.995, "c": 6.932, "beta": 118.02}, "sites": [["V", "2a", 0, 0, 0], ["V", "4i", 0.2567, 0, 0.2873], ["Te", "4i", 0.1134, 0, 0.4518], ["Te", "4i", 0.3647, 0, 0.0253]], "relaxed_in": "r²SCAN", "starting_structure": "a measured one from the Crystallography Open Database", "slab": {"atoms": 28, "thickness_A": 12.2, "surface_cell": {"a": 7.3, "b": 7.99, "gamma": 105.9}}}, "ground_state": {"method": "r²SCAN", "program": "dft", "energy_above_hull_meV_per_atom": 0, "magnetic_order": "ferromagnetic", "kind_of_order_is_decided_in_this_method": false}, "notes_on_the_results": {"notes": ["Relaxing forms new V–Te bonds of 2.54 Å in place of severed ones.", "It moves V atoms by up to 2.1 Å, so the values are of a face that has rearranged, and may no longer end as it was cut.", "The remaining notes are on the crystal's structure and ground state.", "Its volume ends 10% larger and its cell's b ends 8% longer than in the measured structure from which it began, which is beyond the usual error.", "Learned potentials relaxed some other structures of this formula and put them higher, and DFT didn't calculate them, so one may still be lower.", "The magnetic order is undecided, since the lowest states are too close to rank with confidence."]}, "run_times": {"this_property": ["The learned potential PET-OMat, first guess at the structure, which DFT may not use (7 atoms): 7 s on 4 vCPUs (Intel Xeon).", "The learned potential PET-OMat, screening and relaxations of candidate slabs, 3 runs (at most 96 atoms): from 28 s (1 face) to 2.2 min (15 faces) on 16 vCPUs, summing to 3.5 min.", "r²SCAN relaxation in a fixed cell, 3 runs (spin-polarised, cell with vacuum): from 5.7 min (14 atoms, 50 k-points, 5 steps) to 56 min (28 atoms, 25 k-points, 9 steps) on 16 vCPUs (AMD EPYC), summing to 74 min.", "r²SCAN single point, 6 runs (spin-polarised): from 2.5 min (7 atoms, 1,232 k-points) to 32 min (28 atoms, 56 k-points, cell with vacuum) on 16 vCPUs, summing to 54 min.", "Together these used 35 vCPU-hours.", "These runs were for 3 cuts of its faces together."]}}